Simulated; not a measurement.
{"formula": "C7H14Cl2O3", "space_group": "Pmn2_1", "property": "spin–orbit splittings at the band edges", "method": {"name": "r²SCAN with spin–orbit coupling", "program": "dft", "known_error": "In our tests on 11 semiconductors with no atom heavier than tellurium, r²SCAN's split-off energies were typically 5% under the measured ones (in Carrier and Wei, arXiv:cond-mat/0403409), while its gaps are usually too narrow, and its spin splittings have had only one test against measurement (Sakano et al., arXiv:1205.3005)."}, "notes": ["The bands, and so the gap, were made self-consistent with spin–orbit coupling, with no atom moved.", "Coordinates of k are in the reciprocal axes of the conventional cell.", "The remaining notes are on the crystal's structure and ground state.", "In a crystal of molecules, the gap in r²SCAN+rVV10 was typically 35 to 45% narrower than by G₀W₀ in our tests."], "values": {"r²SCAN_gap_without_the_coupling_eV": 5.1, "r²SCAN_gap_with_the_coupling_eV": 5.1, "valence_top_at": "zone-boundary point k = (0.5, 0.5, 0.5)", "conduction_bottom_at": "Γ", "valence_spin_splitting_meV": 0, "conduction_spin_splitting_meV": 0, "conduction_spin_splitting_coefficient_α_eV_Å": "under 0.05"}, "structure": {"cell": {"a": 11.342, "b": 10.384, "c": 4.221}, "sites": [["C", "2a", 0, 0.0418, 0], ["C", "2a", 0, 0.5835, 0.378], ["C", "2a", 0, 0.7205, 0.2648], ["C", "4b", 0.1027, 0.3914, 0.3833], ["C", "4b", 0.2103, 0.3224, 0.2674], ["H", "2a", 0, -0.0246, 0.1976], ["H", "2a", 0, 0.1417, 0.076], ["H", "2a", 0, 0.5775, 0.639], ["H", "2a", 0, 0.7247, 0.0065], ["H", "4b", 0.0784, 0.7696, 0.3536], ["H", "4b", 0.0989, 0.3962, 0.6439], ["H", "4b", 0.2115, 0.2246, 0.3615], ["H", "4b", 0.2112, 0.3186, 0.0093], ["H", "4b", 0.2115, 0.6265, 0.8496], ["O", "2a", 0, 0.3262, 0.2759], ["O", "4b", 0.102, 0.5194, 0.2656], ["Cl", "4b", 0.1301, 0.0138, 0.7748]], "relaxed_in": "r²SCAN+rVV10", "starting_structure": "a measured one from the Crystallography Open Database"}, "ground_state": {"method": "r²SCAN+rVV10", "program": "dft", "energy_above_hull_meV_per_atom": 187, "magnetic_order": "none"}, "notes_on_the_results": {"notes": ["Without the coupling, neither edge is a threefold level that lies clear of the other bands, so no split-off energy is given.", "Spins at the valence edge: the band's two branches lie within 1 meV of each other. At the zone-boundary point k = (0.5, 0.5, 0.5) the level is fourfold, or nearly, so no one linear coefficient describes it.", "Spins at the conduction edge: the band's two branches lie within 1 meV of each other. Near Γ they have no splitting that is linear in k, or one with a coefficient under 0.05 eV Å. The fit gives about 0.036, which is too small to be resolved here.", "The remaining notes are on the crystal's structure and ground state.", "Its volume ends 8% smaller than in the measured structure from which it began. The calculation leaves out thermal and zero-point expansion."]}, "run_times": {"this_property": ["r²SCAN single point (52 atoms, 20 k-points): 20 s on 4 vCPUs (AMD EPYC).", "r²SCAN single point (52 atoms, 84 k-points): 33 s on 16 vCPUs (Intel Xeon).", "r²SCAN single point with band energies, 3 runs (52 atoms, 20 k-points): from 12 s (bands at 10 k-points) to 28 s (bands at 59 k-points) on 16 vCPUs, summing to 55 s.", "r²SCAN+SOC single point with band energies (52 atoms, 20 k-points, with a search for the band edges over many further k-points): 93 s on 16 vCPUs (AMD EPYC).", "Together these used 50 vCPU-minutes."]}}